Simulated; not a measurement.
{"material": "amorphous In₂O₃", "defect": "In vacancy", "method": "These results are calculated by density functional theory, in the hybrid HSE06 unless a key names another functional. The film is modelled by 6 periodic cells, with no surface, which were chosen from 8 for a low energy and a wide gap. First the learned potential PET-MAD-S 1.6 quenched them from the melt at about 60 K/ps, with springs to keep hot anions from pairing. r²SCAN then aged each by keeping whichever of over 100 local disturbances lowered it, and r²SCAN+rVV10 relaxed it to zero stress. Plain r²SCAN then relaxed its atoms once more. Each site is a random In atom of a cell. The film only relaxes about the defect, and isn't melted or annealed with it. The search can move the defect by a bond or more, and to another place at each charge. Our plane-wave PAW DFT code relaxed each charge at fixed volume and spin, first in r²SCAN (500 eV) from distorted starts and from the neighbouring charges' structures, and then in HSE06 (450 eV) from the best of those, at the k-point (¼, ¼, ¼), with Γ too for the band edges. Spin–orbit coupling and zero-point motion are left out. Charged cells have Kumagai and Oba's correction, and vertical levels that of Gake et al., both in our own code, with the film's dielectric constants from perturbation theory in r²SCAN, at Γ in one to three of its cells.", "known_error": "In our tests, mostly on vacancies, H and main-group guests in oxides and nitrides, a site's thermodynamic level in HSE06 moved by 0.05 eV in VASP at the same structures (root mean square), by 0.2 in a cell four times as large, and by 0.2 with 60% more starts, which moved a mean of six sites by 0.1. Most hardly moved, and a few by 1 eV or more. Those starts moved HSE06's vertical levels by 0.4 eV, and formation energies in both HSE06 and r²SCAN by 0.2, apart from two sites in Si₃N₄. Where we compared them, HSE06's gaps of such cells lay from about 1.5 eV under measured ones (SiO₂ and AlN) to about 1 over (Nb₂O₅), so whether a level near an edge is in a real film's gap isn't settled.", "check_against_measurements": "In HSE06, eleven vertical levels in amorphous oxides were 0.9 eV from measured absorption, photoemission and detrapping energies (root mean square), which misses our bar of 0.6, though an absorption also has the attraction that these leave out. The error in a change was 1.2 eV, against 2.1 for predicting none. HSE06's thermodynamic levels in two silicate glasses failed against redox potentials in melts: under 80% of pairs were in order, and changes were worse than predicting none. A melt compensates each charge and these cells don't, and the errors follow the defect's charge, by about 1 eV for each unit.", "definitions": "A level is the Fermi level at which two relaxed charges are equal in energy, whatever barrier lies between them. A vertical level keeps the atoms of its first charge, and has no attraction between electron and hole. Each method's edges are its own highest filled and lowest empty levels of the same cell with nothing added. They can be tail states, and they and the film's own traps can lie on the miscoordinated atoms that a fast quench leaves. U is the level at which a charge gains an electron less that at which it loses one. It is given only at sites where every carrier is on or beside the defect, so its mean needn't be the difference of the mean levels. A carrier counts as spread if under about half of it lies in a sphere of 15 atoms' volume. So small a cell can't hold a shallow, hydrogen-like state. A state with no unpaired electron is spin-restricted. Each method has its own state of each charge, which is the lowest that it found, except that one with a spread carrier has to be 0.7 eV lower to count, and one with a carrier trapped elsewhere 0.5 eV. Charges that weren't tried can be lower, as the film itself can trap further carriers. A bond is any contact within 0.45 Å of the covalent radii's sum that no third atom bridges at over 80°. Formation energies have the Fermi level at the method's own valence edge, and exchange atoms with tetragonal In. They leave out what the glass itself gained, where undoing the defect shows a gain. An atom's spin or share is that in its Voronoi cell.", "charges_tried": ["−1", "−2", "−3"], "site": "6 of 6", "place_angstrom": [1.18, 4.99, 9.66], "bonds_of_the_In_that_was_there_in_r2scan": "O at 2.08, O at 2.19, O at 2.22, O at 2.22, O at 2.29, O at 2.31 Å", "the_host_cells_atoms_by_number_of_bonds_in_r2scan": {"In": {"4": 2, "5": 14, "6": 26}, "O": {"3": 18, "4": 45}}, "structure_before_relaxing_made_from_the_r2scan_host": {"lattice_angstrom": [[11.259, -0.035, -0.654], [-0.027, 11.028, 0.091], [-0.638, 0.089, 11.024]], "positions_angstrom": {"In1": [0.72, 10.88, 9.2], "In2": [7.15, 8.45, 10.65], "In3": [4.49, 6.58, 10.65], "In4": [0.12, 1.04, 3.7], "In5": [6.17, 4.48, 4.5], "In6": [6.63, -0.08, 4.91], "In7": [7.61, 6.42, 7.94], "In8": [10.41, 7.83, 2.29], "In9": [8.27, 10.17, 2.39], "In10": [10.81, 8.02, 9.07], "In11": [3.63, 9.6, 10.62], "In12": [7.71, 7.74, 4.87], "In13": [8.23, 2.53, 2.06], "In14": [1.79, 7.67, 4.61], "In15": [1.99, 6.27, 1.59], "In16": [2.97, 4.67, 5.1], "In17": [6.49, 0.82, 10.46], "In18": [0.87, 2.53, 6.79], "In19": [9.32, 2.75, 8.66], "In20": [5.06, 8.12, 2.64], "In21": [4.71, 7.29, 5.83], "In22": [-0.7, 5.95, 6.53], "In23": [1.87, 10.05, 2.02], "In24": [1.62, 2.41, 0.79], "In25": [3.01, 10.61, 6.04], "In26": [4.08, 4.63, 8.11], "In27": [4.63, 3.55, 1.15], "In28": [5.5, 9.62, 8.06], "In29": [9.04, 2.07, 5.19], "In30": [2.17, 7.76, 7.84], "In31": [10.31, 10.77, -0.1], "In32": [6.56, 4.09, 10.12], "In33": [7.63, 5.96, 1.83], "In34": [10.71, 9.65, 5.24], "In35": [3.25, 1.99, 3.69], "In36": [8.71, 10.1, 7.73], "In37": [10.16, 5.12, -0.29], "In38": [6.27, 1.98, 7.12], "In39": [0.11, 4.35, 3.65], "In40": [3.28, 1.84, 8.97], "In41": [5.28, 0.47, 1.94], "O42": [10.8, 5.76, 1.65], "O43": [1.98, 3.65, 8.28], "O44": [2.46, 2.71, 5.44], "O45": [6.4, 7.57, 1.16], "O46": [0.03, 9.66, 11.04], "O47": [4.36, 3.42, 9.99], "O48": [8.71, 8.06, 8.79], "O49": [2.01, 0.73, 7.52], "O50": [0.33, 6.61, 8.25], "O51": [1.97, 5.71, 3.6], "O52": [1.72, 1.25, 10.27], "O53": [8.78, 3.69, 0.42], "O54": [10.75, 9.52, 7.48], "O55": [9.86, 0.67, 8.89], "O56": [3.73, 7.26, 1.06], "O57": [8.85, 0.79, 0.81], "O58": [7.88, 0.71, 6.55], "O59": [6.47, 7.98, 6.83], "O60": [3.58, 1.78, 1.6], "O61": [7.17, 2.28, 9.05], "O62": [5.83, 5.66, 8.89], "O63": [2.01, 9.12, 9.42], "O64": [6.0, 6.63, 4.13], "O65": [10.35, 10.03, 3.13], "O66": [0.6, 0.63, 1.64], "O67": [1.29, 2.82, 2.88], "O68": [7.2, 10.22, 9.25], "O69": [0.07, 6.41, 10.91], "O70": [4.99, 0.82, 3.92], "O71": [8.54, 7.45, 2.99], "O72": [7.96, 0.91, 3.56], "O73": [4.39, 3.87, 3.46], "O74": [1.46, 9.16, 6.14], "O75": [-1.11, 3.02, 7.43], "O76": [10.92, 0.86, 5.14], "O77": [4.58, 0.19, 9.49], "O78": [11.7, 4.45, 5.03], "O79": [3.84, 8.84, 7.1], "O80": [8.66, 9.43, 5.66], "O81": [3.89, 9.91, 1.58], "O82": [-0.4, 3.61, 10.58], "O83": [6.63, 9.36, 3.66], "O84": [3.76, 8.4, 4.26], "O85": [5.19, 0.07, 6.49], "O86": [10.0, 2.68, 3.29], "O87": [10.95, 7.44, 4.43], "O88": [6.58, 10.27, 0.96], "O89": [7.65, 4.31, 3.07], "O90": [8.5, 6.41, -0.04], "O91": [9.36, 9.09, 0.81], "O92": [2.63, 6.5, 6.2], "O93": [7.21, 3.11, 5.65], "O94": [1.22, 8.18, 2.58], "O95": [2.67, 4.4, 0.62], "O96": [8.54, 6.17, 6.06], "O97": [4.43, 2.69, 7.41], "O98": [2.13, 0.1, 3.97], "O99": [5.13, 8.39, 9.74], "O100": [6.36, 2.08, 1.05], "O101": [3.0, 6.17, 9.16], "O102": [8.54, 4.75, 8.85], "O103": [4.83, 5.14, 6.11], "O104": [6.05, 4.98, 0.72]}}, "gap_in_hse06_ev": 1.91, "gap_in_r2scan_ev": 0.88, "levels": [{"charges": "−1/−2", "above_valence_edge_in_hse06_ev": 1.71, "below_conduction_edge_in_hse06_ev": 0.2, "above_valence_edge_in_r2scan_ev": 0.77, "notes_on_hse06": ["Here a carrier lies mainly on the film's atoms beyond the defect's first neighbours at charge −1, in a trap that the film has anyway or that the defect made, or the defect has moved."]}, {"charges": "−2/−3", "above_valence_edge_in_hse06_ev": 1.58, "below_conduction_edge_in_hse06_ev": 0.33, "above_valence_edge_in_r2scan_ev": 0.78}, {"charges": "−1/−3", "above_valence_edge_in_hse06_ev": 1.64, "below_conduction_edge_in_hse06_ev": 0.27, "above_valence_edge_in_r2scan_ev": 0.78, "notes_on_hse06": ["Here a carrier lies mainly on the film's atoms beyond the defect's first neighbours at charge −1, in a trap that the film has anyway or that the defect made, or the defect has moved."]}], "vertical_levels": [{"from_charge": "−2", "to_charge": "−3", "above_valence_edge_in_hse06_ev": 2.79, "below_conduction_edge_in_hse06_ev": -0.88, "notes_on_hse06": ["Here it lies within the conduction band."]}, {"from_charge": "−3", "to_charge": "−2", "above_valence_edge_in_hse06_ev": 0.48, "below_conduction_edge_in_hse06_ev": 1.44}], "states_in_hse06": [{"charge": "−1", "unpaired_electrons": 0, "carriers": "some trapped elsewhere in the film", "lowest_of_the_charges_tried_at_fermi_levels": "below 1.64 eV", "formation_energy_in_r2scan_ev": 7.86, "correction_included_in_hse06_ev": 0.52, "new_bonds_between_anions": ["O47–O97 at 1.48 Å"], "trapped_pairs": [{"what": "two holes, in a new bond", "mainly_on": [{"atom": "O47", "from_where_the_vacancy_was_made_angstrom": 4.2, "bonds": "O at 1.48, In at 2.21, In at 2.25 Å"}, {"atom": "O97", "from_where_the_vacancy_was_made_angstrom": 4.5, "bonds": "O at 1.48, In at 2.08, In at 2.19, In at 2.26 Å"}]}], "other_minima": [{"uncorrected_energy_over_this_in_hse06_ev": 0.66, "unpaired_electrons": 2}, {"uncorrected_energy_over_this_in_hse06_ev": 1.36, "unpaired_electrons": 2, "carriers": "on or beside the defect"}], "unpaired_electrons_tried_in_either_method": [0, 2], "starts": {"HSE06": 5, "r²SCAN": 18}, "largest_force_ev_per_angstrom": 0.006, "relaxed_positions_of_atoms_that_moved_over_0.15_angstrom": {"In15": [2.14, 6.21, 1.36], "In16": [2.91, 4.72, 4.95], "In19": [9.51, 2.74, 8.72], "In26": [3.85, 4.81, 7.98], "In27": [4.73, 3.61, 1.48], "In32": [6.74, 4.18, 9.97], "In33": [7.79, 5.82, 1.7], "In38": [6.51, 1.93, 7.22], "In40": [3.14, 1.73, 9.0], "O42": [10.35, 5.69, 1.82], "O43": [2.24, 3.49, 8.25], "O44": [2.68, 2.76, 5.56], "O45": [6.44, 7.42, 1.15], "O47": [4.86, 3.02, 9.53], "O50": [0.27, 6.88, 8.13], "O51": [1.88, 5.72, 3.44], "O53": [8.64, 3.88, 0.56], "O56": [3.8, 7.35, 0.93], "O61": [7.39, 2.24, 9.11], "O62": [5.84, 5.6, 8.74], "O69": [-0.11, 6.57, 11.16], "O82": [-0.66, 3.4, 11.02], "O84": [3.78, 8.27, 4.15], "O85": [5.29, 0.22, 6.59], "O89": [7.4, 4.26, 2.98], "O90": [8.46, 6.41, -0.24], "O95": [2.87, 4.33, 0.81], "O97": [4.85, 2.87, 8.05], "O101": [3.17, 6.41, 9.02], "O104": [5.98, 4.84, 0.47]}}, {"charge": "−2", "unpaired_electrons": 1, "carriers": "on or beside the defect", "formation_energy_in_r2scan_ev": 8.63, "correction_included_in_hse06_ev": 0.98, "atoms_with_most_spin": [{"atom": "O43", "spin": 0.92, "from_where_the_vacancy_was_made_angstrom": 2.3, "bonds": "In at 2.18, In at 2.27, In at 2.37 Å"}], "other_minima": [{"uncorrected_energy_over_this_in_hse06_ev": 0.9, "unpaired_electrons": 1}], "unpaired_electrons_tried_in_either_method": [1], "starts": {"HSE06": 3, "r²SCAN": 10}, "largest_force_ev_per_angstrom": 0.016, "relaxed_positions_of_atoms_that_moved_over_0.15_angstrom": {"In15": [2.09, 6.23, 1.41], "In33": [7.79, 5.89, 1.76], "O42": [10.32, 5.69, 1.84], "O43": [2.12, 3.62, 8.04], "O50": [0.29, 6.9, 8.15], "O51": [1.85, 5.72, 3.47], "O52": [1.64, 1.41, 10.18], "O53": [8.62, 3.84, 0.52], "O69": [-0.16, 6.6, 11.18], "O71": [8.49, 7.59, 2.94], "O75": [-1.12, 2.85, 7.47], "O82": [-0.73, 3.37, 10.99], "O95": [2.73, 4.35, 0.8], "O101": [3.24, 6.29, 9.01]}}, {"charge": "−3", "unpaired_electrons": 0, "lowest_of_the_charges_tried_at_fermi_levels": "above 1.64 eV", "formation_energy_in_r2scan_ev": 9.42, "correction_included_in_hse06_ev": 1.85, "unpaired_electrons_tried_in_either_method": [0], "starts": {"HSE06": 2, "r²SCAN": 8}, "largest_force_ev_per_angstrom": 0.009, "relaxed_positions_of_atoms_that_moved_over_0.15_angstrom": {"In15": [2.09, 6.2, 1.41], "In33": [7.77, 5.88, 1.74], "O42": [10.35, 5.67, 1.83], "O43": [2.08, 3.55, 8.23], "O50": [0.26, 6.91, 8.15], "O51": [1.86, 5.71, 3.48], "O53": [8.58, 3.86, 0.52], "O69": [-0.16, 6.57, 11.18], "O82": [-0.75, 3.35, 11.02], "O95": [2.73, 4.32, 0.81], "O101": [3.22, 6.33, 9.02]}}]}